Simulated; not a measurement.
{"formula": "Pb(OH)2", "space_group": "Cm", "property": "spin–orbit splittings at the band edges", "method": {"name": "r²SCAN with spin–orbit coupling", "program": "dft", "known_error": "In our tests on 11 semiconductors with no atom heavier than tellurium, r²SCAN's split-off energies were typically 5% under the measured ones (in Carrier and Wei, arXiv:cond-mat/0403409), while its gaps are usually too narrow, and its spin splittings have had only one test against measurement (Sakano et al., arXiv:1205.3005)."}, "notes": ["The bands, and so the gap, were made self-consistent with spin–orbit coupling, with no atom moved.", "Coordinates of k are in the reciprocal axes of the conventional cell.", "The remaining notes are on the crystal's structure and ground state.", "The gap in r²SCAN is typically 20 to 30% too narrow, by our tests.", "With spin–orbit coupling a gap in r²SCAN is usually too narrow, so it needn't be nearer the real one than the gap without."], "values": {"r²SCAN_gap_without_the_coupling_eV": 2.68, "r²SCAN_gap_with_the_coupling_eV": 2.44, "valence_top_at": "near k = (1, 0.31, −0.49)", "conduction_bottom_at": "near k = (0.49, 0, 0)", "valence_spin_splitting_meV": 8, "conduction_spin_splitting_meV": 52}, "structure": {"cell": {"a": 7.104, "b": 11.303, "c": 3.82, "beta": 126.82}, "sites": [["Pb", "4b", 0, 0.155, 0], ["O", "2a", 0.1171, 0, 0.6946], ["O", "2a", 0.6184, 0, 0.4585], ["O", "4b", 0.4056, 0.2039, 0.4375], ["H", "2a", 0.2882, 0, 0.9092], ["H", "2a", 0.6432, 0, 0.2359], ["H", "4b", 0.486, 0.1287, 0.4628]], "relaxed_in": "r²SCAN", "starting_structure": "a calculated one from the Open Quantum Materials Database"}, "ground_state": {"method": "r²SCAN", "program": "dft", "energy_above_hull_meV_per_atom": 62, "magnetic_order": "none"}, "notes_on_the_results": {"notes": ["Without the coupling, neither edge is a threefold level that lies clear of the other bands, so no split-off energy is given.", "Spins at the valence edge: the band's two branches lie 7.6 meV apart. The edge lies 0.174 Å⁻¹ from the zone-boundary point k = (1, 0, −0.5), where time reversal makes them meet, and 26 meV higher than the band there. That is more than the splitting, so the edge has been moved by something else, and no linear coefficient describes it. Close to that point the band's branches part by 2αk, with α of 0.08 eV Å roughly along [1 0 −1], under 0.05 along [0 1 0], and next to nothing at right angles to both, which doesn't count as the edge's.", "Spins at the conduction edge: the band's two branches lie 52 meV apart, with their spins along [0 1 0]. The edge is a valley away from the k-points at which time reversal makes them meet, so it has no linear coefficient."]}, "run_times": {"this_property": ["r²SCAN+SOC single point with band energies (10 atoms, 72 k-points, with a search for the band edges over many further k-points): 28 s on 16 vCPUs (Intel Xeon)."]}}